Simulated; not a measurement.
{"formula": "C8H24Cl2N2Si4", "space_group": "P2_1/c", "property": "refractive index and optical absorption", "method": {"name": "r²SCAN+rVV10 by independent particles, moved to HSE06's gap, without excitons, local fields, phonons or spin–orbit coupling", "program": "dft", "known_error": "In our tests on three crystals of molecules or rare-gas atoms the refractive index was 6 to 9% too high, partly because their relaxed cells are denser than the measured ones."}, "notes": ["The onsets rest on HSE06's gap, which is too narrow in such crystals, and leave out excitons, which lower a real edge and so take back much of that error, or reverse it. In our two tests, that gap lay 0.3 and 0.4 eV above the measured edge of absorption.", "The remaining notes are on the crystal's structure and ground state.", "In a crystal of molecules, the gap in r²SCAN+rVV10 was typically 35 to 45% narrower than by G₀W₀ in our tests."], "caution": "The crystal's structure or ground state is in some doubt; see the notes after the results.", "structure": {"cell": {"a": 6.179, "b": 13.16, "c": 11.463, "beta": 113.13}, "sites": [["N", "4e", 0.1587, 0.0057, 0.1062], ["H", "4e", 0.0169, 0.7464, 0.6204], ["H", "4e", 0.236, 0.2641, 0.5206], ["H", "4e", 0.2063, 0.1576, 0.8897], ["H", "4e", 0.1389, 0.7008, 0.3526], ["H", "4e", 0.3601, 0.1913, 0.2958], ["H", "4e", 0.3344, 0.5962, 0.4061], ["H", "4e", 0.3641, 0.7028, 0.5059], ["H", "4e", 0.3817, 0.1051, 0.5846], ["H", "4e", 0.3735, 0.1117, 0.7363], ["H", "4e", 0.4047, 0.6781, 0.7948], ["H", "4e", 0.3907, 0.6369, 0.2208], ["H", "4e", 0.4261, 0.625, 0.0758], ["Si", "4e", 0.0344, 0.5934, 0.4984], ["Si", "4e", 0.3183, 0.0055, 0.2652], ["C", "4e", 0.1107, 0.1923, 0.9419], ["C", "4e", 0.2375, 0.6535, 0.435], ["C", "4e", 0.4798, 0.1263, 0.3212], ["C", "4e", 0.4913, 0.1084, 0.6859], ["Cl", "4e", 0.0865, 0.5053, 0.8597]], "relaxed_in": "r²SCAN+rVV10", "starting_structure": "a measured one from the Crystallography Open Database"}, "values": {"refractive_index_at_long_wavelengths": 1.58, "electronic_permittivity": 2.51, "refractive_index_at_589_nm": 1.6, "refractive_index_at_589_nm_by_polarisation": {"at 51° from a": 1.59, "along b": 1.6, "at 28° from c": 1.62}, "birefringence_at_long_wavelengths": 0.028, "birefringence_at_589_nm": 0.031, "abbe_number": 55, "onset_of_direct_absorption_at_1_per_μm_eV": 6.36, "onset_above_band_gap_eV": 0.13, "onset_of_direct_absorption_at_10_per_μm_eV": 7.4, "direct_absorption_at_589_nm_per_μm": 0, "efficiency_of_an_ideal_solar_cell_0.5_μm_thick_by_direct_absorption_percent": 0.0}, "ground_state": {"method": "r²SCAN+rVV10", "program": "dft", "energy_above_hull_meV_per_atom": 29, "magnetic_order": "none"}, "notes_on_the_results": {"notes": ["Every transition is moved up by 0.92 eV, which makes the least direct gap 6.24 eV, as in HSE06. That is also its band gap.", "The transition across r²SCAN+rVV10's least direct gap, at Γ, is weak: its Kane energy 2|p|²/m is 0.98 eV, as a mean over polarisations. The first transition at that point whose mean Kane energy is 1 eV or more lies 0.82 eV higher.", "Some polarisation reaches 1 per μm at 6.25 eV, and at 7.26 eV all of them do, a spread of 1.00 eV. The first polarisation lies at 27° from a and the last at 45° from a, 72° apart.", "Up to 13 eV, the mean ε₂, smoothed by 0.1 eV, has peaks of 0.86 at 7.8 eV and 4.4 at 10.8 eV.", "The remaining notes are on the crystal's structure and ground state.", "The crystal's relaxation moved far from the starting structure.", "Its volume ends 6% smaller than in the measured structure from which it began. The calculation leaves out thermal and zero-point expansion."]}, "run_times": {"this_property": ["HSE06 single point with band energies (80 atoms, 6 k-points, bands at 6 k-points): 23 s on 32 vCPUs (Intel Xeon).", "r²SCAN+rVV10 single point with independent-particle optics (80 atoms, 24 k-points, 297 bands, k·p interpolation between the k-points): 32 s on 16 vCPUs (AMD EPYC).", "r²SCAN+rVV10 single point with independent-particle optics (80 atoms, 24 k-points, 1 k-point for the optics, 133 empty bands): 70 s on 16 vCPUs (Intel Xeon).", "Together these used 39 vCPU-minutes."]}}